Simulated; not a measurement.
{"film": "amorphous Hf₂Si₂O₅N₂", "guest": "Tl", "charge": "+1", "method": "Plane-wave PAW DFT in our DFT code, at Γ, in fixed periodic cells with one added atom of the guest. Many starts were proposed by a learned potential, and r²SCAN found every structure here, with a cutoff of 330 eV, coarse grids and a held total spin. Energies are single points at those structures, with a free spin and the program's search for lower electronic states, in r²SCAN, r²SCAN+rVV10 and PBEsol at 570 eV, and in HSE06 and DD-PBE0 at 510 eV. (The cutoffs are smooth, and the program's warnings quote their upper ends, 10% higher.) Another method may prefer another site, spin or path than r²SCAN's. DD-PBE0 is PBE0 with 1/ε∞ of exact exchange, here 0.27. A full shell with a wide gap was tested for a magnetic state only in r²SCAN. There is no spin–orbit coupling, and no thermal or zero-point term. A cell's highest filled and lowest empty Kohn–Sham levels are given where they lie at the guest, shifted for its images, which can put them outside the gap.", "cells": "The film is modelled by 6 periodic cells, with no surface, which were chosen from 12 for a low energy, a wide gap and few dangling bonds. First the learned potential PET-MAD-S 1.6 quenched them from the melt at a median rate of about 70 K/ps, with springs to keep hot anions from pairing. r²SCAN, in an earlier build of our DFT code, then aged each by keeping whichever of over 100 local disturbances lowered it, and r²SCAN+rVV10 relaxed it to zero stress. This record uses 2 of them.", "check_against_measurements": "This film and charge haven't been checked. In the method's main check, which it missed, singly charged ions' barriers in SiO₂ and As₂Se₃ were about a quarter too low. Six looser comparisons were from 56% too low to 31% too high, and four disputed or doubtful measurements were missed by factors of 2 to 9.", "known_errors": "Cells' barriers scatter by a median 21% of their mean. A missed chain leaves a barrier too high, and a missed site too low. Searched twice as hard from another seed, 11 barriers under 2.8 eV moved by a mean of 7% (37% at worst). Higher ones are usually too high: 11 moved by a mean of 12% (39% at worst), mostly downwards. The RPA, at r²SCAN's structures, differed from 113 full shells' barriers by a mean of 4%, and VASP's r²SCAN from 14 barriers by 1%. In cells four times as large, 9 barriers at charge +1 moved by a mean of 1.4%, and 3 other saddles weren't found again. Real films have rarer and deeper traps, and other defects, than a few small cells do.", "film_alone": {"atoms_in_a_cell": {"Hf": 20, "N": 20, "O": 50, "Si": 20}, "density_g_per_cm3": 6.31, "r²SCAN_permittivity_at_Γ_as_a_median_of_three_cells": {"static": 11.9, "optical": 3.76}, "gap_at_Γ_eV": {"r²SCAN": 3.48, "r²SCAN+rVV10": 3.44, "PBEsol": 3.03, "HSE06": 4.38, "DD-PBE0": 5.3}}, "definitions": "A cell's barrier is the highest top on the lowest chain of hops found that takes the guest from its lowest site to a site at least 10 Å away, and counts from the lowest site. The search, in r²SCAN, pulled the guest from the low sites in many directions, ran elastic bands between some of them, converged the saddles that mattered, and relaxed to both sides of each. The other methods were run only at the first site and r²SCAN's one or two highest tops, so they can miss their own highest. It's that atom's own barrier, with no field and no other defect. The charge is the whole cell's, and the barrier has no correction for its images. The film's strain energy is that of its atoms as they stand, with the guest taken away, over the untouched film. Its lasting change compares the last site with the first, each emptied and relaxed. Two of the film's atoms count as bonded up to 0.33 Å over their covalent radii's sum, unless both are Si, Ge, B or P and they share two or more N, O or C neighbours. A bond is listed as broken or made only if their distance also changes by over 0.5 Å, and a metal's contacts with metals, Si or Ge aren't listed.", "this_charge's_mean_energy_over_the_stablest_at_mid-gap_eV": {"r²SCAN": 0.0, "HSE06": 0.0}, "mean_barrier_eV": {"r²SCAN": 3.82, "r²SCAN+rVV10": 3.83, "PBEsol": 3.4, "HSE06": 3.75, "DD-PBE0": 3.76}, "methods_spread_percent_of_r²SCAN's": 11, "methods_agree_on_the_cells'_order": true, "rates": {"about": "log₁₀ of the rate a second of such a move, from each method's mean barrier, with an assumed prefactor of 10¹³ a second, no field, and the film and the charge unchanged. An error of 0.2 eV is 1.5 powers of ten at 400 °C.", "100 °C": {"r²SCAN": -38.6, "r²SCAN+rVV10": -38.7, "PBEsol": -32.9, "HSE06": -37.6, "DD-PBE0": -37.8, "r²SCAN's_slowest_and_fastest_cells": [-48.5, -28.5]}, "400 °C": {"r²SCAN": -15.6, "r²SCAN+rVV10": -15.7, "PBEsol": -12.5, "HSE06": -15.1, "DD-PBE0": -15.2, "r²SCAN's_slowest_and_fastest_cells": [-21.1, -10.0]}}, "by_cell": {"cell 1": {"search": "5 paths that a learned potential proposed, 1292 pulls (78 of them drawing together atoms of the film that had lost a bond) and 46 bands met 211 sites and 59 converged saddles, in 36,290 force calls, of which the last 1,641 gained little or nothing.", "barrier_eV": {"r²SCAN": 3.08, "r²SCAN+rVV10": 3.14, "PBEsol": 2.86, "HSE06": 2.95, "DD-PBE0": 2.97}, "r²SCAN": {"lowest_site": {"film's_bonds_changed": {"broken": {"Hf–O": 12, "Hf–N": 2, "Si–O": 3}, "made": {"Hf–O": 10, "Hf–N": 5, "Si–O": 2}}, "neighbours_Å": "O 2.40, N 2.71, Si 2.93", "guest's_Bader_charge_e": 0.71, "cell's_moment_μB": 0, "film's_strain_energy_eV": 0.42, "atoms_within_3.6_Å_of_the_guest_xyz": "O 0.89 -0.70 2.11; N 2.31 -0.56 -1.29; O -1.78 -1.82 1.18; O -2.13 -0.12 -1.95; Si -1.44 1.31 -2.19; O 1.74 1.80 1.61; O 0.05 1.50 -2.71; O -0.14 -2.69 -1.58; Si 2.17 0.35 2.25; O -1.55 2.51 -1.14; Hf -0.87 -1.48 2.90; Hf 1.99 0.83 -2.75"}, "highest_top": {"distance_from_the_lowest_site_Å": 3.6, "film's_bonds_changed_since_then": {"broken": {"Hf–O": 14, "Hf–N": 5, "Si–O": 3}, "made": {"Hf–O": 11, "Hf–N": 4, "Si–O": 3}}, "neighbours_Å": "O 2.68", "guest's_Bader_charge_e": 0.73, "cell's_moment_μB": 0, "film's_strain_energy_eV": 3.14, "atoms_within_3.6_Å_of_the_guest_xyz": "O 1.66 2.10 0.02; O -1.35 0.99 2.15; O -2.72 0.46 0.00; O 1.42 0.85 -2.27; N 1.00 -2.47 -0.98; O -0.63 -0.69 -2.69; O 1.50 0.84 2.40; O 2.32 -1.59 1.05; Si 1.15 -2.74 0.69; N -0.21 -2.62 1.69; O -1.31 2.67 -1.10; Hf 1.49 -1.17 -2.65; Si 1.84 2.24 -1.55; Hf -1.94 2.58 0.77; O -2.42 -2.39 0.30"}, "hops": [{"top_eV": 1.47, "neighbours_at_the_top_Å": "O 2.49, O 2.54, O 2.68", "next_site_eV": 0.3, "neighbours_there_Å": "O 2.49, N 2.65, O 2.68, Si 2.84", "guest_moves_Å": 0.4, "film's_largest_move_Å": 1.6, "lesser_sites_passed": 6}, {"top_eV": 3.08, "neighbours_at_the_top_Å": "O 2.68", "next_site_eV": 1.21, "neighbours_there_Å": "O 2.53, O 2.67", "guest_moves_Å": 6.8, "film's_largest_move_Å": 3.0, "lesser_sites_passed": 12}, {"top_eV": 2.17, "neighbours_at_the_top_Å": "O 2.49, O 2.67", "next_site_eV": 0.73, "neighbours_there_Å": "none (the nearest is O at 2.72)", "guest_moves_Å": 0.8, "film's_largest_move_Å": 3.0, "lesser_sites_passed": 2}, {"top_eV": 1.7, "neighbours_at_the_top_Å": "O 2.58, O 2.67", "next_site_eV": 0.88, "neighbours_there_Å": "O 2.41, O 2.66", "guest_moves_Å": 0.7, "film's_largest_move_Å": 1.4}, {"top_eV": 2.59, "neighbours_at_the_top_Å": "O 2.43, O 2.70", "next_site_eV": 0.88, "neighbours_there_Å": "O 2.50, O 2.59", "guest_moves_Å": 0.4, "film's_largest_move_Å": 1.6}, {"top_eV": 2.5, "neighbours_at_the_top_Å": "O 2.35, O 2.39, O 2.68, Hf 2.98", "next_site_eV": 2.08, "neighbours_there_Å": "O 2.27, O 2.57, Hf 3.06", "guest_moves_Å": 4.8, "film's_largest_move_Å": 0.6, "lesser_sites_passed": 2}], "film's_bonds_changed_at_the_end": {"broken": {"Hf–O": 11, "Hf–N": 4, "Si–N": 1, "Si–O": 2}, "made": {"Hf–O": 12, "Hf–N": 2, "Si–N": 2, "Si–O": 2}}, "lasting_change_in_the_film_eV": 0.7}}, "cell 2": {"search": "6 paths that a learned potential proposed, 613 pulls and 18 bands met 131 sites and 70 converged saddles, in 23,936 force calls, of which the last 9,675 gained little or nothing.", "barrier_eV": {"r²SCAN": 4.56, "r²SCAN+rVV10": 4.52, "PBEsol": 3.95, "HSE06": 4.55, "DD-PBE0": 4.56}, "r²SCAN": {"lowest_site": {"film's_bonds_changed": "none", "neighbours_Å": "none (the nearest is O at 2.77)", "guest's_Bader_charge_e": 0.78, "cell's_moment_μB": 0, "film's_strain_energy_eV": 0.25, "atoms_within_3.6_Å_of_the_guest_xyz": "O 2.14 0.90 -1.51; O -0.47 -2.42 1.38; N -0.80 0.18 2.81; Hf -2.05 -1.53 2.40; N 2.30 -0.24 2.64; N 3.47 -0.74 0.25; Si 0.76 0.01 3.50; Si 0.75 -3.37 0.98"}, "highest_top": {"distance_from_the_lowest_site_Å": 8.2, "film's_bonds_changed_since_then": {"broken": {"Hf–O": 12, "Si–O": 1}, "made": {"Hf–N": 2, "Hf–O": 10, "Si–O": 2}}, "neighbours_Å": "O 2.23, O 2.61, O 2.69, Hf 2.88, Hf 2.97", "guest's_Bader_charge_e": 0.62, "cell's_moment_μB": 0, "lowest_empty_level": {"over_the_film's_valence_edge_eV": 2.53, "share_on_the_guest": 0.27}, "film's_strain_energy_eV": 3.35, "atoms_within_3.6_Å_of_the_guest_xyz": "O -0.52 -1.81 1.20; O -0.33 0.97 -2.40; O 0.53 0.64 2.55; O -0.75 -2.01 -1.88; Hf 0.30 2.52 -1.36; O -2.67 -0.96 -0.52; Hf 1.10 -1.49 2.26; Hf -1.96 -0.28 -2.22; N 2.67 -0.16 1.61; N 1.86 2.46 0.83; Si 2.01 1.35 2.15; Hf -2.10 -2.72 0.21; O -1.81 -0.27 3.06"}, "hops": [{"top_eV": 4.01, "neighbours_at_the_top_Å": "N 2.28, N 2.44, O 2.52, Hf 2.80", "next_site_eV": 3.36, "neighbours_there_Å": "O 2.45, O 2.57, O 2.65, N 2.76, Hf 2.84", "guest_moves_Å": 5.5, "film's_largest_move_Å": 1.1, "lesser_sites_passed": 8}, {"top_eV": 4.0, "neighbours_at_the_top_Å": "O 2.23, O 2.37, O 2.61, Hf 2.85", "next_site_eV": 1.84, "neighbours_there_Å": "O 2.30, O 2.36, O 2.57, O 2.58, Hf 2.87", "guest_moves_Å": 1.5, "film's_largest_move_Å": 3.0, "lesser_sites_passed": 4}, {"top_eV": 4.28, "top_is": "the highest point of a pull or a band, as no saddle converged", "neighbours_at_the_top_Å": "O 2.20, O 2.43, O 2.45, Hf 2.81", "next_site_eV": 1.76, "neighbours_there_Å": "O 2.24, O 2.33, O 2.54, O 2.58, Hf 2.83", "guest_moves_Å": 0.1, "film's_largest_move_Å": 0.7}, {"top_eV": 2.62, "neighbours_at_the_top_Å": "O 2.25, O 2.37, O 2.57, O 2.58, Hf 2.84", "next_site_eV": 1.85, "neighbours_there_Å": "O 2.32, O 2.33, O 2.58, O 2.63, Hf 2.85", "guest_moves_Å": 0.2, "film's_largest_move_Å": 1.6, "lesser_sites_passed": 2}, {"top_eV": 4.56, "neighbours_at_the_top_Å": "O 2.23, O 2.61, O 2.69, Hf 2.88, Hf 2.97", "next_site_eV": 3.11, "neighbours_there_Å": "O 2.30, O 2.34, O 2.58, O 2.66, Hf 2.84", "guest_moves_Å": 3.9, "film's_largest_move_Å": 2.2, "lesser_sites_passed": 2}, {"top_eV": 4.01, "neighbours_at_the_top_Å": "O 2.14, O 2.58, O 2.71, Hf 2.88", "next_site_eV": 3.81, "neighbours_there_Å": "O 2.17, O 2.58, O 2.64, Hf 2.94", "guest_moves_Å": 2.0, "film's_largest_move_Å": 1.7}], "film's_bonds_changed_at_the_end": {"broken": {"Hf–O": 13, "Si–O": 1}, "made": {"Hf–O": 13, "Hf–N": 1, "Si–O": 2}}, "lasting_change_in_the_film_eV": 1.19}}}, "doubts": ["Some of these results are doubtful; see the notes after them."], "notes_on_the_results": {"doubts": ["In cell 1 the guest leaves the film damaged, so a lower way probably exists, which may be a collective one.", "In the single step over the highest top in cell 1, one of the film's atoms moves 1.4 Å, and the guest only 0.4 Å. That may be what frees the guest, or a lower chain may avoid it.", "The search in cell 1 was still finding lower chains or sites near its end.", "In cell 2 the guest leaves the film damaged, so a lower way probably exists, which may be a collective one."]}, "run_times": ["further relaxations at one charge, in r²SCAN at the searches' cutoff, in our DFT code, 2 runs (111 atoms): 56 to 72 s each on one H100.", "a stretch of the search for hops, in r²SCAN at the searches' cutoff, in our DFT code, 6 runs (111 atoms): 387 to 3,706 s each on one H100.", "searches for saddles and their ends with a learned potential, and not DFT, 4 runs (111 atoms): 156 to 595 s each on one shared H100.", "saddles from proposed paths, in r²SCAN at the searches' cutoff, in our DFT code, 2 runs (111 atoms): 110 to 146 s each on one H100.", "bands that could complete a lower chain, in r²SCAN at the searches' cutoff, in our DFT code, 2 runs (111 atoms): 36 to 61 s each on one H100.", "single points in r²SCAN, with the search for lower states, in our DFT code, 8 runs (110 to 111 atoms): 209 to 1,074 s each on 8 vCPUs (AMD EPYC 9755).", "single points in r²SCAN, then r²SCAN+rVV10, then PBEsol, with the search for lower states, in our DFT code, 4 runs (111 atoms): 204 to 319 s each on 8 vCPUs (AMD EPYC 9755).", "single points in HSE06, then DD-PBE0, with the search for lower states, in our DFT code, 4 runs (111 atoms): 18 to 34 s each on one H100.", "relaxations of the film with the guest taken out, in r²SCAN at the searches' cutoff, in our DFT code, 2 runs (110 atoms): 268 to 448 s each on 4 vCPUs (AMD EPYC 9755)."]}